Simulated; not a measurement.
{"formula": "NiAl2O4", "space_group": "Imma", "property": "core-level binding energy in X-ray photoemission", "of": {"line": "Al 2p3/2"}, "method": {"name": "r²SCAN+U (U = 2.4 eV on Ni) without the valence electrons' spin–orbit coupling, with a core electron taken out of one atom in a supercell of 112 atoms, and the valence electrons relaxed (ΔSCF)", "program": "dft", "known_error": "We have set no line with a U against a measurement. Without one, r²SCAN's own energies in crystals with a gap were usually too high, by up to 1.3 eV for a 1s line and 3.8 for others."}, "notes": ["The spins were started in the crystal's antiferromagnetic order.", "Counted from the valence band's top, an energy tells as much of that top as of the atom's charge, and a spectrum that is counted from the Fermi level would lie higher.", "The sites of Al are numbered as the structure lists them, and a value without a site is the mean over its atoms.", "The energies are the calculation's own, with no measured line to set their scale. In the supercell, the DFT code's search for a lower state of the electrons was off. Satellites, vibrations and surfaces are left out.", "The remaining notes are on the crystal's structure and ground state.", "In our tests on oxides of divalent Mn or Ni, the gap in r²SCAN with a U was mostly too narrow, by up to 1.8 eV.", "r²SCAN+U can choose the wrong magnetic order, or give one to a crystal that really has none."], "caution": "The crystal's structure or ground state is in some doubt; see the notes after the results.", "structure": {"cell": {"a": 5.693, "b": 5.859, "c": 7.938}, "sites": [["Ni", "4e", 0, 0.25, 0.634], ["Al", "4a", 0, 0, 0], ["Al", "4c", 0.25, 0.25, 0.25], ["O", "8h", 0, 0.0357, 0.2382], ["O", "8i", 0.2213, 0.25, 0.0096]], "relaxed_in": "r²SCAN+U (U = 2.4 eV on Ni)", "starting_structure": "a calculated one from the Materials Project"}, "values": {"binding_energy_from_the_valence_band_top_eV": 74.09, "binding_energy_from_the_valence_band_top_by_site_eV": {"Al1": 74.17, "Al2": 74.01}, "counted_from": "the valence band's top"}, "ground_state": {"method": "r²SCAN+U", "program": "dft", "energy_above_hull_meV_per_atom": 61, "magnetic_order": "antiferromagnetic"}, "notes_on_the_results": {"notes": ["The same calculation in plain r²SCAN gives a mean of 74.88 eV.", "The hole leaves the supercell charged. The DFT code adds 0.56 eV for its periodic images, with the electrons' permittivity of 3.6 to 3.7 that it gives in PBEsol+U.", "The remaining notes are on the crystal's structure and ground state.", "The crystal's relaxation began in space group Fd-3m with 14 atoms in the primitive cell, and didn't keep that symmetry.", "The crystal lies 61 meV per atom above another structure of this formula, one from OQMD in space group P4_122."]}, "run_times": {"this_property": ["r²SCAN+U single point (28 atoms, 16 k-points, spin-polarised): 19 s on 4 vCPUs (AMD EPYC).", "PBEsol+U DFPT permittivity and Born charges with their ground state (28 atoms, 72 k-points, spin-polarised): 5.0 min on 16 vCPUs (AMD EPYC).", "pydefect, image-charge correction: 1 s on 4 vCPUs (Intel Xeon).", "r²SCAN+U ΔSCF core-level binding energy from a ground state and a core-hole run, 2 runs (112 atoms, 4 k-points, spin-polarised): 4.3 to 4.7 min each on 16 vCPUs (AMD EPYC).", "r²SCAN single point (28 atoms, 16 k-points, spin-polarised): 44 s on 4 vCPUs (AMD EPYC).", "r²SCAN ΔSCF core-level binding energy from a ground state and a core-hole run, 2 runs (112 atoms, 4 k-points, spin-polarised): 2.9 to 3.1 min each on 16 vCPUs (AMD EPYC).", "Together these used 5.4 vCPU-hours."]}}